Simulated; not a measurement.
{"formula": "MnCr2O8", "space_group": "P-3", "property": "relaxed structure and formation energy", "method": {"name": "r²SCAN+U+rVV10 (U = 1.7 eV on Mn and 1 eV on Cr)", "program": "dft", "known_error": "On oxides and halides with a U in our tests, it missed measured formation enthalpies by 0.03 eV per atom and volumes by 2% on average. Its competing phases and elements may have used any of our builds. Put on one zero, their energies agreed within 0.13 meV per atom in nine of ten, but about one magnetic run in fifty ended in another state."}, "notes": ["A learned potential took the relaxation's first steps, and DFT finished it. No distortion of lower symmetry was looked for, except any that an order of spins or orbitals brings, so the crystal may be unstable against one.", "The hull is built from a list of measured and predicted phases of these elements, in the same method. Most of those were relaxed by a learned potential and then loosely by DFT, which in a few left the potential's cell as it was.", "The energies of the metals with a U, and of O₂, F₂ and Cl₂, each have a shift that is fitted to measured formation enthalpies.", "A label such as O1 counts that element's sites, in the structure's order.", "The formation energy is relative to Mn's fitted energy, Cr's fitted energy and O₂'s fitted energy.", "Our list of phases has no other structure of this formula, so none was compared.", "In our tests on oxides, the gap in r²SCAN with a U missed measured ones by 0.5 eV on average, and was about as often too wide as too narrow.", "r²SCAN+U+rVV10 can choose the wrong magnetic order, or give one to a crystal that really has none."], "caution": "Some of these results are doubtful; see the notes after them.", "structure": {"cell": {"a": 4.97, "c": 6.618}, "sites": [["Mn", "1a", 0, 0, 0], ["Cr", "2d", "1/3", "2/3", 0.247], ["O", "2d", "1/3", "2/3", 0.4831], ["O", "6g", 0.0444, 0.325, 0.1658]], "relaxed_in": "r²SCAN+U+rVV10 (U = 1.7 eV on Mn and 1 eV on Cr)", "before_relaxation": {"source": "a calculated one, made by putting other elements into a structure from the Materials Project or the Crystallography Open Database and relaxing it with the learned potential PET-OMat", "space_group": "P-3", "cell": {"a": 5.169, "c": 7.106}, "sites": [["Mn", "1a", 0, 0, 0], ["Cr", "2d", "1/3", "2/3", 0.2322], ["O", "2d", "1/3", "2/3", 0.455], ["O", "6g", 0.0657, 0.3261, 0.1568]]}}, "values": {"formation_energy_eV_per_atom": -1.544, "energy_above_hull_meV_per_atom": 99, "band_gap_eV": 1.75, "gap_is_direct": false, "least_direct_gap_eV": 1.81, "density_g_per_cm3": 3.36, "volume_Å3_per_atom": 12.87, "magnetic_order": "ferromagnetic", "kind_of_order_is_decided_in_this_method": false, "net_moment_μB_per_formula_unit": 3.0, "dimensions_of_bonding": 2, "is_polar": false, "nearest_neighbours_Å": {"Cr–O": 1.56, "Mn–O": 1.87}, "neighbours": {"Mn": "6 O at 1.87 Å [MnO₆ octahedron]", "Cr": "4 O (1 at 1.56 and 3 at 1.67 Å) [CrO₄ tetrahedron]", "O1": "1 Cr at 1.56 Å", "O2": "1 Cr at 1.67 Å and 1 Mn at 1.87 Å (Cr–O–Mn 137°)"}, "shortest_distances_of_other_pairs_Å": {"Mn–Cr": 3.3}, "lowest_mixture_of_other_formulas": [{"formula": "CrO2", "space_group": "P4_2/mnm", "share_of_atoms": 0.545, "formation_energy_eV_per_atom": -2.087, "structure_is_from": "the Materials Project"}, {"formula": "MnO2", "space_group": "P4_2/mnm", "share_of_atoms": 0.273, "formation_energy_eV_per_atom": -1.849, "structure_is_from": "the Materials Project"}, {"formula": "O2", "share_of_atoms": 0.182}], "energy_above_that_mixture_meV_per_atom": 99}, "notes_on_the_results": {"notes": ["Another state ties with parallel spins, which are shown by convention.", "Through its 6 O, Mn shares corners with 6 Cr. Through its 4 O, Cr shares corners with 3 Mn.", "The strongest bonds, judged by their lengths, form layers, and the shortest contact between those is O–O at 2.88 Å.", "The magnetic order is undecided, since the lowest states are too close to rank with confidence.", "Occupations of the d shells' natural orbitals, out of 1 for each spin, with U = 1 eV on Cr and 1.7 eV on Mn: Mn, majority 0.98 × 3, 0.46 × 2 and minority 0.32 × 2, 0.15, 0.13 × 2; Cr, majority 0.45 × 3, 0.41 × 2 and minority 0.45 × 3, 0.39 × 2.", "The band gap is indirect, from M to a point near k = (0.1, 0.19, 0.15). Both edges of the gap belong to the majority spin. The least direct gap within one spin lies at a point near k = (0.11, 0.24, 0.02). Here k is in the reciprocal axes of the conventional cell."]}, "run_times": {"relaxation_and_ground_state": ["r²SCAN+U+rVV10 single point, 6 runs: from 6 s (11 atoms, 48 k-points, light settings) to 14 s (22 atoms, 32 k-points, spin-polarised, light settings) on 4 vCPUs (AMD EPYC), summing to 64 s.", "r²SCAN+U+rVV10 single point, 8 runs (spin-polarised, light settings): from 6 s (11 atoms, 150 k-points) to 17 s (44 atoms, 16 k-points) on 16 vCPUs (AMD EPYC), summing to 80 s.", "r²SCAN+U+rVV10 relaxation, 6 runs (spin-polarised): from 6 s (11 atoms, 81 k-points, 2 steps) to 22 s (22 atoms, 32 k-points, 9 steps) on 16 vCPUs (AMD EPYC), summing to 78 s.", "r²SCAN+U+rVV10 single point with band energies, 3 runs (11 atoms, 288 k-points, spin-polarised): from 10 s (bands at 30 k-points) to 16 s (bands at 89 k-points) on 16 vCPUs (AMD EPYC), summing to 40 s.", "Together these used 57 vCPU-minutes."]}}